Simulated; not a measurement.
{"formula": "CsAgPuSeS2", "space_group": "P2_1/m", "property": "relaxed structure and formation energy", "method": {"name": "r²SCAN+rVV10", "program": "dft", "known_error": "On compounds of Pa to Cm in our tests, with or without rVV10, it missed over 50 measured formation enthalpies by 0.07 to 0.08 eV per atom and 147 volumes by 2.2% on average."}, "notes": ["A learned potential took the relaxation's first steps, and DFT finished it. No distortion of lower symmetry was looked for, except any that an order of spins or orbitals brings, so the crystal may be unstable against one.", "The values with spin–orbit coupling rest on a further run, with no atom moved and the spins started along c. All the others leave it out. With Pa to Cm we haven't tested the coupling's effect on the formation energy against measurement, and it can differ much between functionals and between programs.", "The hull is built from a list of measured and predicted phases of these elements, in the same method. Most of those were relaxed by a learned potential and then loosely by DFT, which in a few left the potential's cell as it was.", "In our tests the cohesive energies of 22 transition metals missed by 0.4 eV per atom on average, and a compound carries its elements' errors in proportion.", "In our tests the cohesive energies of Th to Cm missed by up to 1 eV per atom.", "The density takes Pu's mass number as 244.", "A label such as S1 counts that element's sites, in the structure's order.", "Our list of phases has no other structure of this formula, so none was compared.", "A partly filled 5f shell has several states in r²SCAN, and a calculation can end in one that is up to 0.1 eV per atom above the lowest, with another gap and another ranking of the magnetic orders.", "The moments on plutonium are the spins alone, without the orbital moment, which opposes the spin and is usually as large or larger. The real moments on plutonium, and their order, may be quite different, or they may vanish. With five 5f electrons plutonium's real moment is about 1 μB at most, and with six it is zero, so a larger spin here doesn't mean a larger real moment.", "Plutonium has no stable isotope, so this crystal is radioactive.", "Its two gaps alone don't show whether spin–orbit coupling has inverted the bands.", "r²SCAN+rVV10 can give a metal moments that are too large, or that the real one lacks, and can choose the wrong order."], "caution": "Some of these results are doubtful; see the notes after them.", "structure": {"cell": {"a": 8.894, "b": 4.147, "c": 10.085, "beta": 110.59}, "sites": [["Cs", "2e", 0.2235, 0.25, 0.2532], ["Ag", "2e", 0.0735, 0.25, 0.5995], ["Pu", "2e", 0.6783, 0.25, 0.1489], ["Se", "2e", 0.7541, 0.25, 0.4419], ["S", "2e", 0.1304, 0.25, 0.8639], ["S", "2e", 0.5294, 0.25, 0.8638]], "relaxed_in": "r²SCAN+rVV10", "before_relaxation": {"source": "a calculated one from the Open Quantum Materials Database", "space_group": "P2_1/m", "cell": {"a": 8.967, "b": 4.12, "c": 10.39, "beta": 111.78}, "sites": [["Cs", "2e", 0.235, 0.25, 0.2592], ["Ag", "2e", 0.0718, 0.25, 0.6031], ["Pu", "2e", 0.68, 0.25, 0.1451], ["Se", "2e", 0.7521, 0.25, 0.4354], ["S", "2e", 0.1251, 0.25, 0.8611], ["S", "2e", 0.5265, 0.25, 0.869]]}}, "values": {"formation_energy_eV_per_atom": -1.384, "energy_above_hull_meV_per_atom": 23, "cohesive_energy_eV_per_atom": 4.13, "band_gap_eV": 0.0, "states_at_fermi_level_per_eV_per_atom": 0.27, "unenhanced_sommerfeld_coefficient_mJ_per_K2_per_mol_of_atoms": 0.63, "density_g_per_cm3": 5.99, "volume_Å3_per_atom": 29.02, "magnetic_order": "ferromagnetic", "kind_of_order_is_decided_in_this_method": false, "net_moment_μB_per_formula_unit": 4.01, "formation_energy_with_spin_orbit_eV_per_atom": -1.395, "band_gap_with_spin_orbit_eV": 0.07, "dimensions_of_bonding": 3, "is_polar": false, "nearest_neighbours_Å": {"Ag–S": 2.53, "Ag–Se": 2.7, "Pu–S": 2.71, "Cs–S": 3.51}, "neighbours": {"Cs": "5 S (2 at 3.51, 2 at 3.60 and 1 at 3.72 Å), 3 Se (2 at 3.66 and 1 at 4.42 Å), 3 Ag (2 at 4.03 and 1 at 4.15 Å) and 2 Cs at 4.15 Å [1 more Se at 5.16 Å]", "Ag": "1 S at 2.53 Å, 3 Se (2 at 2.70 and 1 at 2.72 Å), 2 Ag at 2.86 Å and 2 Pu at 3.42 Å [AgSSe₃ tetrahedron, angles 100 to 116°]", "Pu": "5 S (3 at 2.71 and 2 at 2.75 Å), 1 Se at 2.79 Å and 2 Ag at 3.42 Å [PuS₅Se octahedron, angles 81 to 100°]", "Se": "3 Ag (2 at 2.70 and 1 at 2.72 Å), 1 Pu at 2.79 Å and 3 Cs (2 at 3.66 and 1 at 4.42 Å)", "S1": "1 Ag at 2.53 Å, 2 Pu at 2.71 Å and 3 Cs (2 at 3.60 and 1 at 3.72 Å)", "S2": "3 Pu (1 at 2.71 and 2 at 2.75 Å) and 2 Cs at 3.51 Å"}, "lowest_mixture_of_other_formulas": [{"formula": "CsAgPuS3", "space_group": "Cmcm", "share_of_atoms": 0.667, "formation_energy_eV_per_atom": -1.441, "structure_is_by_analogy": true}, {"formula": "CsAgPuSe3", "space_group": "Cmcm", "share_of_atoms": 0.333, "formation_energy_eV_per_atom": -1.336, "structure_is_by_analogy": true}], "energy_above_that_mixture_meV_per_atom": 23}, "notes_on_the_results": {"notes": ["The states at the Fermi level are averaged over about 0.1 eV. Its bands overlap so little that this average may be what gives it most of them, so they and the Sommerfeld coefficient are only rough.", "Another state ties with parallel spins, which are shown by convention.", "Through its 3 Se and 1 S, Ag shares edges with 2 Ag and 2 Pu, and corners with 2 Ag (Ag–Se–Ag 100°) and 1 Pu. Through its 1 Se and 5 S, Pu shares edges with 2 Ag and 4 Pu, and a corner with 1 Ag. That count leaves out Cs.", "The formation energy is relative to bcc Cs, fcc Ag, distorted δ-Pu (not its usual form, antiferromagnetic in r²SCAN+rVV10, unlike the real metal), trigonal Se and orthorhombic S₈.", "The magnetic order is undecided, since the lowest states are too close to rank with confidence.", "Any gap is under 0.05 eV, as the valence and conduction bands touch or nearly do. They are at most 0.01 eV apart. r²SCAN puts the filled 5f levels of plutonium too high and the empty ones too low, which can close a gap, and then makes its magnetic order unreliable."]}, "run_times": {"relaxation_and_ground_state": ["The learned potential PET-OMat, first guess at the structure, which DFT may not use (12 atoms): 10 s on 4 vCPUs (AMD EPYC).", "r²SCAN+rVV10 single point (12 atoms, 32 k-points, spin-polarised): 57 s on 4 vCPUs (AMD EPYC).", "r²SCAN+rVV10 single point, 16 runs (spin-polarised): from 33 s (12 atoms, 144 k-points, light settings) to 6.1 min (24 atoms, 140 k-points) on 16 vCPUs, summing to 26 min.", "r²SCAN+rVV10 relaxation (12 atoms, 120 k-points, spin-polarised, 7 steps): 4.9 min on 16 vCPUs (AMD EPYC).", "r²SCAN+rVV10 single point with band energies, 3 runs (12 atoms, 280 k-points, spin-polarised): from 73 s (bands at 32 k-points) to 1.7 min (bands at 43 k-points) on 16 vCPUs (AMD EPYC), summing to 4.5 min.", "r²SCAN+rVV10 single point with density of states (12 atoms, 70 k-points, 560-point k-mesh for the density of states, spin-polarised): 73 s on 16 vCPUs (AMD EPYC).", "r²SCAN+rVV10+SOC single point with density of states (12 atoms, 70 k-points, 560-point k-mesh for the density of states): 5.1 min on 16 vCPUs (AMD EPYC).", "r²SCAN+rVV10+SOC single point with band energies, 2 runs (12 atoms, 70 k-points): 4.4 min (bands at 18 k-points) and 17 min (with a search for the band edges over many further k-points) on 16 vCPUs (Intel Xeon).", "Together these used 17 vCPU-hours."]}}